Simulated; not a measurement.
{"formula": "Sc6NiSe2", "space_group": "P-62m", "property": "plasma frequency and Fermi velocity", "method": {"name": "r²SCAN", "program": "The DFT code and BoltzTraP2 26.3.1", "known_error": "In our tests on 28 metals, its plasma frequencies missed the measured ones by 13% in the median and were mostly too high, most of all in the magnets Fe and FeSn, at 1.7 and 2.6 times the measured."}, "notes": ["BoltzTraP2 interpolated the bands from 120 irreducible k-points. The sums over the Fermi surface are at 300 K, without spin–orbit coupling. The plasma frequency is Drude's, unscreened. All electrons are taken to have one mean free path λ, which isn't calculated. Correlations that make electrons heavier are left out.", "These are the figures of the magnetic order that is given, and can change much with that order."], "caution": "The crystal's structure or ground state is in some doubt; see the notes after the results.", "structure": {"cell": {"a": 7.467, "c": 3.651}, "sites": [["Sc", "3f", 0.4005, 0, 0], ["Sc", "3g", 0.7542, 0, 0.5], ["Ni", "1a", 0, 0, 0], ["Se", "2d", "1/3", "2/3", 0.5]], "relaxed_in": "r²SCAN", "starting_structure": "a calculated one from the Alexandria database"}, "values": {"plasma_frequency_eV": 2.21, "rms_fermi_velocity_1e5_m_per_s": 1.9, "resistivity_times_mean_free_path_1e-16_ohm_m2": 21.9, "lowest_plasma_frequency_eV": 1.38, "highest_plasma_frequency_eV": 3.29, "resistivity_times_mean_free_path_along_best_axis_1e-16_ohm_m2": 10.7, "resistivity_times_mean_free_path_along_worst_axis_1e-16_ohm_m2": 45.8, "spin_polarisation_of_current_percent": 45}, "ground_state": {"method": "r²SCAN", "program": "dft", "energy_above_hull_meV_per_atom": 75, "magnetic_order": "ferromagnetic", "kind_of_order_is_decided_in_this_method": false}, "notes_on_the_results": {"notes": ["The plasma frequency is 1.38 eV in the ab plane and 3.29 along c, with a root mean square of 2.21.", "The resistivity times λ is 45.8 × 10⁻¹⁶ Ω m² in the ab plane and 10.7 along c, with a harmonic mean of 21.9.", "The mean plasma frequency is 1.89 eV for the majority spin and 1.16 eV for the minority spin, which add in squares. In these sums the two spins have 0.42 and 0.60 states per eV and atom, with root-mean-square velocities of 2.53 and 1.29 × 10⁵ m/s. With one relaxation time, the current's spin polarisation is 45%, in favour of the majority spin.", "The remaining notes are on the crystal's structure and ground state.", "The magnetic order is undecided, since the lowest states are too close to rank with confidence. DFT often gives a metal weak moments that the real one lacks, so this one's may not be real."]}, "run_times": {"this_property": ["r²SCAN single point with band energies, 3 runs (9 atoms, 686 k-points, spin-polarised): from 23 s (bands at 56 k-points) to 45 s (bands at 320 k-points) on 16 vCPUs (AMD EPYC), summing to 93 s.", "BoltzTraP2, band interpolation and Boltzmann transport, 2 runs (9 atoms, 15 bands): 5 s (56 irreducible k-points) and 5 s (120 irreducible k-points) on 4 vCPUs (Intel Xeon).", "Together these used 25 vCPU-minutes."]}}